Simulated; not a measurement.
{"formula": "La3Pd8Cu", "space_group": "R3m", "property": "optical response and colour of a metal", "method": {"name": "r²SCAN", "program": "dft", "known_error": "In our tests on 21 metals, its reflectance near 633 nm missed the measured one by 4 percentage points in the median, but by 19 to 28 in copper, TiN and AuAl₂, and in an earlier test by 38 in VN."}, "notes": ["The spectrum is that of independent particles, without local fields or spin–orbit coupling. The free electrons' damping isn't calculated, but taken as 0.1 eV. The transitions between bands are smeared by 0.1 eV, and their lifetimes, which would smooth peaks and dips, are left out.", "A reflectance is a flat surface's at normal incidence, and the colour is that of its mirror reflection in daylight. They and ε are means over polarisations. The film is free-standing and has that mean ε, and the sunlight is AM1.5G. The sphere is far smaller than the wavelength, and a value for a range is a mean over photon energy.", "r²SCAN misplaces the f levels of La, so the transitions from or to them are unreliable.", "The lowest plasmon is taken as the first energy at which ε₁ rises through zero with an ε₂ under 2, or under 5 if that zero is sharp. The strongest peak of energy loss can lie far higher. Over 8 eV ε₁ often grazes zero, so the plasmon can be many eV wide, and another zero could have counted. Its energy hasn't been tested against measurement."], "values": {"unscreened_plasma_energy_of_free_electrons_eV": 1.99, "least_unscreened_plasma_energy_over_polarisations_eV": 1.71, "polarisation_of_plasmon_and_onset": "across c", "lowest_plasmon_eV": 9.81, "interband_onset_eV": null, "reflectance_percent": {"450 nm": 50, "550 nm": 53, "633 nm": 52, "650 nm": 54}, "permittivity_at_633_nm": {"ε1": 1.8, "ε2": 20}, "interband_ε2": {"0.5 eV": 59, "0.75 eV": 41, "1 eV": 36, "1.25 eV": 28, "1.5 eV": 29, "2 eV": 20, "3 eV": 15, "5 eV": 8.6}, "colour_CIELAB": {"L*": 77, "a*": -1, "b*": 2, "C*": 2}, "sunlight_absorbed_by_an_opaque_piece_percent": 45, "daylight_through_a_10_nm_film_percent": 23, "width_of_hyperbolic_range_eV": 0.0, "absorption_of_a_small_sphere_in_water_um2_per_um3": {"400 to 700 nm": 14, "700 to 1350 nm": 4.4}, "mean_interband_ε2_from_800_to_2500_nm": 37}, "structure": {"cell": {"a": 5.447, "c": 26.866}, "sites": [["La", "3a", 0, 0, 0], ["La", "3a", 0, 0, 0.1317], ["La", "3a", 0, 0, 0.5271], ["Pd", "3a", 0, 0, 0.3216], ["Pd", "3a", 0, 0, 0.8222], ["Pd", "9b", 0.167, 0.833, 0.405], ["Pd", "9b", 0.1682, 0.8318, 0.9055], ["Cu", "3a", 0, 0, 0.6545]], "relaxed_in": "r²SCAN", "starting_structure": "a calculated one from the Alexandria database"}, "ground_state": {"method": "r²SCAN", "program": "dft", "energy_above_hull_meV_per_atom": 81, "magnetic_order": "none"}, "notes_on_the_results": {"notes": ["The free electrons' plasma energy is 1.99 eV (2.1 across c and 1.7 along c). The plasmon is given for light polarised across c, where the crystal conducts best. That polarisation's ε₁ first rises through zero at 0.26 eV, but with an ε₂ of 73 that is too damped to count as a plasmon. The lowest zero that is sharp, or has little loss, is the plasmon at 9.81 eV.", "For light polarised across c, the ε₂ of the transitions between bands is already over 1 at 0.3 eV, the lowest energy that is looked at, so no onset is given. A clear window, in which it stays under 1 just above the plasmon, is looked for only where the plasmon lies under 5 eV.", "The absorption of a small sphere of it in water has no strong, clear peak between 0.5 and 5 eV, but rises to 62 μm² per μm³ by 5 eV. The sphere's plasmon needs ε₁ near −3.5 and a small ε₂.", "From 2.13 eV to 3.04 eV, ε₁ is negative for one polarisation and positive for another, and that is the widest of several such stretches. But to count as hyperbolic it has to be larger in size than ε₂ in both, and no such range is 0.05 eV wide. Within that stretch it comes nearest at 2.24 eV, where ε is 3.1 + 19i across c and −3.7 + 21i along c."]}, "run_times": {"this_property": ["r²SCAN single point with independent-particle optics (12 atoms, 256 k-points, 242 bands, k·p interpolation between the k-points): 6.0 min on 4 vCPUs (Intel Xeon)."]}}